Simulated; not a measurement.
{"formula": "C18H16Cl4N2O2", "space_group": "P-1", "property": "relaxed structure and formation energy", "method": {"name": "r²SCAN+rVV10", "program": "dft", "known_error": "On molecular and organic crystals with hydrogen in our tests, none with a Hubbard U, it put 14 formation energies 0.1 eV per atom below their measured enthalpies, and made volumes 5% too small, on average. Its competing phases and elements may have used any of our builds. Put on one zero, their energies agreed within 0.13 meV per atom in nine of ten, but about one magnetic run in fifty ended in another state."}, "notes": ["The hull is built from a list of measured and predicted phases of these elements, in the same method. Most of those were relaxed by a learned potential and then loosely by DFT, which in a few left the potential's cell as it was.", "The formation energy leaves out zero-point energy, which matters with so much hydrogen.", "The cohesive energy is relative to free atoms, and not to free molecules.", "An organic compound can lie far above the hull and still keep, since its bonds change only over high barriers.", "The groups are judged by their atoms' distances, and leave out bonds to metals.", "A label such as C1 counts that element's sites, in the structure's order.", "The formation energy is relative to graphite, H₂ molecules, O₂ molecules, N₂ molecules and Cl₂ molecules.", "Our list of phases has no other structure of this formula, so none was compared."], "caution": "Some of these results are doubtful; see the notes after them.", "values": {"formation_energy_eV_per_atom": -0.154, "energy_above_hull_meV_per_atom": 294, "cohesive_energy_eV_per_atom": 4.84, "band_gap_eV": 1.84, "gap_is_direct": false, "least_direct_gap_eV": 1.9, "density_g_per_cm3": 1.65, "volume_Å3_per_atom": 10.38, "magnetic_order": "none", "covalent_groups_of_non_metals_per_formula_unit": {"C18H16Cl4N2O2": 1}, "dimensions_of_bonding": 0, "is_polar": false, "nearest_neighbours_Å": {"H–O": 1.02, "C–H": 1.08, "C–N": 1.31, "C–O": 1.32, "C–C": 1.38, "C–Cl": 1.72}, "neighbours": {"C1 and C6": "1 H at 1.08 Å and 2 C at 1.38 to 1.40 Å (C–C–C 119 to 121°)", "C2 and C5": "2 C at 1.38 to 1.41 Å (121 to 122° apart) and 1 Cl at 1.72 to 1.73 Å", "C3": "1 O at 1.32 Å and 2 C at 1.41 and 1.43 Å", "C4": "3 C (1 at 1.40, 1 at 1.43 and 1 at 1.46 Å)", "C7": "1 N at 1.31 Å and 2 C at 1.46 and 1.50 Å", "C8": "2 H at 1.09 Å (106° apart) and 2 C at 1.50 and 1.53 Å (C–C–C 111°)", "C9": "3 H at 1.09 Å and 1 C at 1.53 Å", "H1, H2, H3, H5, H6, H7 and H8": "1 C at 1.08 to 1.09 Å", "H4": "1 O at 1.02 Å, facing 1 N at 1.57 Å (O–H···N 151°)", "O": "1 H at 1.02 Å and 1 C at 1.32 Å", "N": "1 C at 1.31 Å and 1 N at 1.36 Å (C–N–N 117°)", "Cl1 and Cl2": "1 C at 1.72 to 1.73 Å"}, "lowest_mixture_of_other_formulas": [{"formula": "C", "share_of_atoms": 0.417}, {"formula": "NH4Cl", "space_group": "P-43m", "share_of_atoms": 0.286, "formation_energy_eV_per_atom": -0.706, "structure_is_from": "the Materials Project"}, {"formula": "(H3O)Cl", "space_group": "R3m", "share_of_atoms": 0.238, "formation_energy_eV_per_atom": -0.969, "structure_is_from": "the Materials Project"}, {"formula": "CH4", "space_group": "I-43m", "share_of_atoms": 0.059, "formation_energy_eV_per_atom": -0.258, "structure_is_from": "the Materials Project"}], "energy_above_that_mixture_meV_per_atom": 294}, "measured": ["Measured at an unlisted temperature: a = 7.825 Å, b = 8.029 Å, c = 8.390 Å, α = 65.89°, β = 80.96° and γ = 74.82° (Acta Crystallographica E, 2007; COD 2214648). The relaxed volume is 6.0% smaller. In the measured cell, the relaxed fractional coordinates put every atom but H within 0.09 Å of its measured place, and every H within 0.25 Å. A measured place of H is often rough, above all where it was found with X-rays, which hardly see H and put it too near the atom that it is bonded to.", "Measured: volume 11.04 Å³/atom (273 K, diffraction)."], "structure": {"cell": {"a": 7.751, "b": 7.927, "c": 8.177, "alpha": 64.52, "beta": 81.97, "gamma": 73.97}, "sites": [["C", "2i", 0.0019, 0.4193, 0.2428], ["C", "2i", 0.042, 0.2371, 0.7263], ["C", "2i", 0.1145, 0.6982, 0.1861], ["C", "2i", 0.1369, 0.5206, 0.1716], ["C", "2i", 0.1501, 0.5105, 0.6743], ["C", "2i", 0.1737, 0.3386, 0.6568], ["C", "2i", 0.2995, 0.4399, 0.09], ["C", "2i", 0.3258, 0.2481, 0.0837], ["C", "2i", 0.414, 0.0839, 0.2563], ["H", "2i", 0.0171, 0.2841, 0.234], ["H", "2i", 0.198, 0.226, 0.0661], ["H", "2i", 0.292, 0.2851, 0.5893], ["H", "2i", 0.3364, 0.724, 0.07], ["H", "2i", 0.3308, 0.0822, 0.3763], ["H", "2i", 0.4088, 0.2465, 0.965], ["H", "2i", 0.4285, 0.9463, 0.2493], ["H", "2i", 0.4541, 0.9012, 0.7278], ["O", "2i", 0.2355, 0.8023, 0.1221], ["N", "2i", 0.4218, 0.5393, 0.0337], ["Cl", "2i", 0.0674, 0.028, 0.6982], ["Cl", "2i", 0.3148, 0.6386, 0.5892]], "relaxed_in": "r²SCAN+rVV10", "before_relaxation": {"source": "a measured one from the Crystallography Open Database", "space_group": "P-1", "cell": {"a": 7.825, "b": 8.029, "c": 8.39, "alpha": 65.89, "beta": 80.96, "gamma": 74.82}, "sites": [["C", "2i", 0.0032, 0.4177, 0.2439], ["C", "2i", 0.0422, 0.2453, 0.7247], ["C", "2i", 0.1141, 0.6919, 0.1897], ["C", "2i", 0.1379, 0.5177, 0.1747], ["C", "2i", 0.1482, 0.5141, 0.6746], ["C", "2i", 0.1726, 0.3452, 0.6574], ["C", "2i", 0.302, 0.439, 0.0917], ["C", "2i", 0.3265, 0.2502, 0.0844], ["C", "2i", 0.4097, 0.0941, 0.2471], ["H", "2i", 0.0167, 0.3034, 0.2345], ["H", "2i", 0.2123, 0.231, 0.0733], ["H", "2i", 0.2753, 0.3003, 0.6014], ["H", "2i", 0.3185, 0.7477, 0.0804], ["H", "2i", 0.3348, 0.0971, 0.3487], ["H", "2i", 0.4018, 0.2461, 0.9819], ["H", "2i", 0.4227, 0.9756, 0.2387], ["H", "2i", 0.4759, 0.889, 0.7432], ["O", "2i", 0.2336, 0.7983, 0.1278], ["N", "2i", 0.4213, 0.5391, 0.0357], ["Cl", "2i", 0.0699, 0.0368, 0.6989], ["Cl", "2i", 0.3128, 0.6415, 0.5918]]}}, "notes_on_the_results": {"notes": ["DFT reaches this structure both by itself and after a learned potential has taken the relaxation's first steps. No distortion of lower symmetry was looked for, except any that an order of spins or orbitals brings, so the crystal may be unstable against one.", "Its volume ends 6% smaller than in the measured structure from which it began. The calculation leaves out thermal and zero-point expansion.", "The strongest bonds, judged by their lengths, form separate C₁₈H₁₆O₂N₂Cl₄ groups, and the shortest contact between those is H–H at 2.51 Å. Between atoms other than H it is C–C at 3.32 Å.", "No moments survive from a start with parallel spins.", "The band gap is indirect, from the zone-boundary point k = (0.5, 0.5, 0.5) to the zone-boundary point k = (0, 0.5, 0). The least direct gap lies at the zone-boundary point k = (0, 0.5, 0). Here k is in the reciprocal axes of the conventional cell.", "In our tests on crystals of molecules, so narrow a gap in r²SCAN+rVV10 was typically 25 to 40% narrower than HSE06's, which may itself be too narrow."]}, "run_times": {"relaxation_and_ground_state": ["The learned potential PET-MAD, first guess at the structure, which DFT may not use (42 atoms): 40 s on 4 vCPUs (AMD EPYC).", "r²SCAN+rVV10 single point, 2 runs (42 atoms, 3×3×3 k-mesh, spin-polarised): 11 to 13 s each on 16 vCPUs (AMD EPYC).", "r²SCAN+rVV10 relaxation, 5 runs (42 atoms): from 8 s (18 k-points, 6 steps) to 35 s (3×3×3 k-mesh, 15 steps) on 16 vCPUs (AMD EPYC), summing to 93 s.", "r²SCAN+rVV10 single point with band energies, 3 runs (42 atoms, 3×3×3 k-mesh): from 8 s (bands at 15 k-points) to 19 s (bands at 120 k-points) on 16 vCPUs (AMD EPYC), summing to 43 s.", "Together these used 45 vCPU-minutes."]}}